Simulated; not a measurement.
{"formula": "ZnSnO2", "space_group": "C2/m", "property": "Mössbauer parameters", "of": {"nucleus": "119Sn"}, "method": {"name": "r²SCAN", "program": "dft", "known_error": "In our tests its isomer shifts missed 27 measured ones by 0.12 mm/s on average, and its splittings were typically a quarter off, and too large for tin(II)."}, "notes": ["The parameters are for atoms at rest. Velocities are for the γ ray of 23.87 keV. The splitting has the sign of eQVzz, for the excited level's tabulated quadrupole moment Q of −132 mb (Stone, IAEA, INDC(NDS)-0833, 2021). A site's number counts its element's sites in the structure's order.", "The isomer shift is against CaSnO₃ or SnO₂, from the density at the nucleus by a straight line that is fitted to the measured shifts of 27 sites. How well it ranks similar crystals hasn't been tested.", "Spin–orbit coupling is left out, which can move the gradients at and beside Sn. In our tests it moved some heavy elements' by next to nothing, and Bi's in Bi₂Se₃ by over half.", "The remaining notes are on the crystal's structure and ground state.", "The gap of an oxide of Zn, Cd, In or tetravalent Sn in r²SCAN is often half the real one."], "caution": "The crystal's structure or ground state is in some doubt; see the notes after the results.", "values": {"sites": {"Sn1": {"isomer_shift_mm_per_s": 2.75, "quadrupole_splitting_mm_per_s": 1.76, "Vzz_1e21_V_per_m2": -20.2, "asymmetry": 0.57, "Vzz_axis": "at 58° to its shortest bond (to O)"}, "Sn2": {"isomer_shift_mm_per_s": 2.79, "quadrupole_splitting_mm_per_s": 2.3, "Vzz_1e21_V_per_m2": -27.7, "asymmetry": 0.1, "Vzz_axis": "at 17° to its shortest bond (to O)"}}, "mean_isomer_shift_mm_per_s": 2.77}, "structure": {"cell": {"a": 16.065, "b": 3.383, "c": 11.895, "beta": 130.9}, "sites": [["Zn", "4i", 0.0848, 0, 0.1935], ["Zn", "4i", 0.1843, 0, 0.5887], ["Sn", "4i", 0.3209, 0, 0.9442], ["Sn", "4i", 0.4839, 0, 0.3318], ["O", "4i", 0.0752, 0, 0.976], ["O", "4i", 0.0879, 0, 0.3661], ["O", "4i", 0.3351, 0, 0.7736], ["O", "4i", 0.392, 0, 0.4347]], "relaxed_in": "r²SCAN", "starting_structure": "a calculated one from the Alexandria database"}, "ground_state": {"method": "r²SCAN", "program": "dft", "energy_above_hull_meV_per_atom": 128, "magnetic_order": "none"}, "notes_on_the_results": {"notes": ["By Löwdin's projections, Sn1's valence shell holds 1.62 s and 1.60 p electrons, of which the p orbital along the axis of Vzz holds 0.68 electrons, and the two across it 0.46 each on average; Sn2's valence shell holds 1.59 s and 1.58 p electrons, of which the p orbital along the axis of Vzz holds 0.69 electrons, and the two across it 0.45 each on average. These counts move charge from anions to cations, so they compare only between sites with like neighbours, and to about 0.03 electron. In our tests such counts followed large changes of a gradient, but not always those of about 10%. In a few test crystals an s electron was worth about +3.6 mm/s of shift, and a p electron −0.4.", "The remaining notes are on the crystal's structure and ground state.", "The crystal's relaxation began in space group P-1 with 16 atoms in the primitive cell, and ended within 0.03 Å of the higher symmetry of space group C2/m.", "Learned potentials relaxed some other structures of this formula and put them higher, and DFT didn't calculate them, so one may still be lower."]}, "run_times": {"this_property": ["r²SCAN single point with electric field gradients (16 atoms, 176 k-points): 12 s on 16 vCPUs (AMD EPYC).", "r²SCAN single point (16 atoms, 176 k-points): 18 s on 16 vCPUs (AMD EPYC).", "Together these used 8.0 vCPU-minutes."]}}